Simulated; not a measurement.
{"formula": "LaMo2O6", "space_group": "P2_1", "property": "Bader charges", "method": {"name": "r²SCAN+U (U = 2.7 eV on Mo), with Bader's analysis of the density", "program": "our DFT code", "known_error": "In our tests on over 100 crystals, our DFT code's and VASP's mean charges of an element differed by 0.01 e in the median, and by about 0.3 e at most, in perchlorates, where our DFT code's match a calculation with all the electrons."}, "notes": ["Sites are numbered by element in the order of the structure's list, and are given only where an element's atoms differ by 0.05 e or more.", "A Bader charge is not an oxidation state: in a salt it's usually smaller, and in an alloy it also counts how the atoms share the space.", "Our own script averages the atoms' charges, and gives any maximum of the density on a bond between two like atoms of a non-metal or metalloid to those atoms.", "The remaining notes are on the crystal's structure and ground state.", "The gap in r²SCAN+U may be too narrow, but a U on Mo or W can also open a gap in a crystal that is really a metal.", "r²SCAN+U can choose the wrong magnetic order, or give one to a crystal that really has none.", "With a U, an order of the d orbitals can distort a crystal far more than it really does."], "caution": "The crystal's structure or ground state is in some doubt; see the notes after the results.", "values": {"mean_charges_e": {"La": 2.29, "Mo": 2.5, "O": -1.21}, "charges_of_unlike_sites_e": {"Mo1": 2.35, "Mo2": 2.64, "O1": -1.22, "O2": -1.22, "O3": -1.2, "O4": -1.21, "O5": -1.24, "O6": -1.18}, "mean_basin_volumes_Å3": {"La": 19.4, "Mo": 10.2, "O": 14.3}}, "structure": {"cell": {"a": 5.104, "b": 9.435, "c": 5.221, "beta": 91.21}, "sites": [["La", "2a", 0.0082, 0, 0.2521], ["Mo", "2a", 0.4919, 0.3441, 0.2457], ["Mo", "2a", 0.4941, 0.6677, 0.254], ["O", "2a", 0.2774, 0.32, 0.9374], ["O", "2a", 0.283, 0.0019, 0.8629], ["O", "2a", 0.2833, 0.5149, 0.3884], ["O", "2a", 0.2835, 0.1922, 0.4489], ["O", "2a", 0.295, 0.8241, 0.419], ["O", "2a", 0.3056, 0.6807, 0.9415]], "relaxed_in": "r²SCAN+U (U = 2.7 eV on Mo)", "starting_structure": "a calculated one from the Alexandria database"}, "ground_state": {"method": "r²SCAN+U", "program": "our DFT code", "energy_above_hull_meV_per_atom": 71, "magnetic_order": "antiferromagnetic"}, "notes_on_the_results": {"notes": ["The remaining notes are on the crystal's structure and ground state.", "The crystal's relaxation began in space group P-31m with 9 atoms in the primitive cell, and didn't keep that symmetry.", "Against the structure on which the magnetic orders were first compared, the lowest one's relaxation shifts atoms by up to 0.11 Å.", "A U works against bonds between atoms of Mo or W, and favours moments in their place: in our tests with r²SCAN, it removed the pairs of MoO₂'s measured structure, and took the real La₂Mo₂O₇ from 9 to 67 meV per atom above the hull. Here such atoms have moments and lie near enough to bond, so those moments, the structure and any gap may be false, and the crystal may seem more stable than it is."]}, "run_times": {"this_property": ["Our DFT code, r²SCAN+U single point with Bader charges (36 atoms, 72 k-points, spin-polarised): 95 s on 16 vCPUs (AMD EPYC)."]}}